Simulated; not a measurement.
{"material": "amorphous Si₄₁C₃₁B₁₄N₁₄ at 2.341 g/cm³", "family": "covalent amorphous films", "design": {"base": "Si", "second": "C", "second_percent": 31, "third": "B", "third_percent": 14, "fourth": "N", "fourth_percent": 14, "packing": 87}, "nominal_atomic_percent": {"B": 14.0, "C": 31.0, "N": 14.0, "Si": 41.0}, "method": "One cell of this glass, which learned potentials quenched from the melt and DFT then relaxed. One cell's values scatter about the glass's. Springs hindered gas molecules from forming while it was hot, and where there is Si they also hinder any O from bonding to C or H. The density is an input. So fast a quench leaves far more dangling bonds than a real film has, and the composition may really crystallise or unmix. VASP then calculated the cells in r²SCAN+rVV10 at one k-point, without spin. A cell counts as relaxed if no force is over 0.15 eV/Å. A learned potential proposes how the ions follow a strain or a field, and directions in which it slides are pinned. That can leave one cell's modulus a fifth too high. The moduli are Voigt's averages, an upper bound. Neighbours are counted within 0.4 Å of the sum of their covalent radii but not across four-membered rings, and their means are over the atoms other than hydrogen. The mean bond length averages each kind of bond's median, and leaves out bonds to hydrogen. The formation energy is from the elements' crystals and molecules, whose runs had their own cutoff and k-meshes, with no correction. The electrons' responses are plain r²SCAN's. The spectrum is of independent electrons on a finer mesh, with the empty bands raised by HSE06's shift. The index is at 633 nm, from ε∞ in a finite field, with that spectrum's dispersion. A defect's absorption can pull a cell's index below √ε∞.", "check_against_measurements": {"summary": "Against measurements on deposited films, at their measured densities, this method's mean error, and its root-mean-square error in a change, were: Young's modulus 15% high and 31% (9 cases, and 4 with no value); index 31% high and 76% (10 cases, and 7 with no value); dielectric constant κ 4% low and 23% (13 cases, and 1 with no value). Over amorphous materials of all sorts, they were 1% high and 2% for 50 bond lengths, and 1% high and 13% for 53 coordination numbers. The index did no better than predicting no change. No formation energy or thermal conductivity was compared.", "properties": {"Young's modulus": {"bar": "missed, with an error in a change of 31%, against a bar of 22% and 143% for predicting no change", "least_change_taken_as_resolved": "37%"}, "dielectric constant κ": {"bar": "missed, with an error in a change of 23%, against a bar of 15% and 40% for predicting no change", "least_change_taken_as_resolved": "27%"}, "mean bond length": {"bar": "missed, with an error in a change of 2.7% among films, against a bar of 2% and 22% for predicting no change", "least_change_taken_as_resolved": "4%"}, "mean coordination number": {"bar": "missed, with an error in a change of 13% (15% among films), against a bar of 10% and 69% for predicting no change", "least_change_taken_as_resolved": "17%"}}, "failed": {"refractive index": "an error in a change of 76%, against a bar of 3.5% and 18% for predicting no change"}}, "atoms_in_the_cell": {"B": 14, "C": 31, "N": 14, "Si": 41}, "density_g_per_cm3": 2.341, "youngs_modulus_gpa": 177.369, "mean_coordination": 3.64, "mean_bond_length_angstrom": 1.873, "formation_energy_ev_per_atom": 0.013, "pressure_gpa": -6.564, "bulk_modulus_gpa": 86.857, "shear_modulus_gpa": 76.475, "failures": [], "structure_from_the_learned_potential": {"cubic_cell_side_angstrom": 10.99, "positions_angstrom": {"B": [[3.441, 6.25, 5.542], [6.908, 2.772, 7.793], [10.058, 4.175, 3.802], [0.222, 7.75, 6.575], [3.772, 3.943, 1.686], [6.019, 1.165, 3.348], [0.073, 4.69, 9.908], [3.616, 8.83, 9.966], [2.062, 2.098, 1.715], [4.636, 4.206, 4.395], [9.529, 0.719, 4.334], [3.197, 5.324, 3.777], [2.631, 3.731, 6.215], [6.958, 8.346, 9.54]], "C": [[3.38, 10.534, 2.298], [4.276, 4.969, 2.838], [3.476, 2.517, 2.262], [6.971, 1.688, 2.478], [5.052, 0.948, 4.47], [6.961, 9.907, 1.339], [4.371, 3.25, 9.066], [6.774, 9.913, 9.204], [3.923, 8.898, 8.443], [1.167, 1.083, 8.088], [10.485, 3.405, 9.674], [5.092, 0.817, 10.808], [9.15, 8.009, 2.283], [0.825, 9.228, 3.483], [9.437, 0.245, 2.732], [6.239, 3.493, 6.707], [4.594, 0.733, 7.563], [2.231, 1.691, 0.187], [2.32, 8.529, 10.845], [3.758, 4.711, 5.738], [10.706, 9.273, 6.479], [4.184, 7.458, 6.178], [1.022, 1.56, 2.729], [3.882, 5.781, 8.501], [0.993, 5.829, 9.771], [2.195, 6.187, 4.455], [2.552, 2.272, 5.535], [10.574, 6.601, 5.683], [2.627, 10.177, 5.8], [1.5, 4.39, 7.128], [10.896, 0.688, 5.241]], "N": [[3.479, 4.335, 0.317], [8.497, 1.573, 4.948], [4.654, 8.98, 10.978], [1.53, 7.485, 7.284], [0.886, 6.925, 1.708], [9.02, 0.531, 7.735], [6.911, 1.84, 8.756], [6.349, 7.274, 8.697], [7.339, 7.609, 10.809], [9.41, 3.196, 2.964], [0.234, 3.833, 4.553], [3.5, 7.71, 2.454], [6.452, 7.126, 2.613], [8.614, 0.863, 10.754]], "Si": [[2.754, 0.819, 6.839], [4.559, 4.239, 7.468], [7.471, 8.215, 1.501], [0.939, 3.06, 8.46], [10.66, 0.18, 7.133], [0.871, 9.701, 0.178], [1.786, 7.511, 3.118], [0.994, 0.742, 10.044], [6.697, 6.178, 10.031], [3.878, 1.055, 1.1], [5.472, 8.631, 5.481], [10.511, 7.926, 1.168], [4.547, 4.878, 10.028], [7.981, 0.454, 9.185], [5.896, 10.208, 10.925], [1.462, 10.654, 2.359], [1.937, 5.947, 8.158], [4.765, 7.282, 7.977], [7.894, 2.689, 3.72], [2.749, 3.132, 10.111], [9.076, 9.353, 5.486], [3.867, 2.393, 4.114], [1.441, 6.951, 0.049], [7.082, 6.857, 4.38], [0.77, 5.203, 5.516], [8.038, 0.459, 6.2], [4.835, 6.677, 2.542], [10.07, 1.901, 10.761], [10.276, 1.84, 2.129], [2.865, 8.606, 6.926], [9.855, 9.447, 3.222], [4.075, 10.308, 4.248], [5.778, 1.265, 6.214], [3.519, 8.984, 1.276], [5.152, 1.62, 9.22], [9.425, 6.228, 4.342], [5.347, 9.973, 7.839], [7.935, 0.386, 1.544], [0.865, 10.028, 5.157], [0.919, 2.138, 4.572], [6.546, 4.288, 4.974]]}}, "structure_relaxed_by_dft": {"cubic_cell_side_angstrom": 10.99, "positions_angstrom": {"B": [[3.479, 6.219, 5.548], [6.894, 2.767, 7.794], [10.091, 4.223, 3.709], [0.222, 7.748, 6.512], [3.749, 3.918, 1.668], [6.038, 1.183, 3.344], [0.024, 4.704, 9.905], [3.609, 8.885, 9.955], [2.058, 2.071, 1.695], [4.63, 4.238, 4.344], [9.537, 0.764, 4.319], [3.231, 5.347, 3.677], [2.576, 3.722, 6.181], [6.953, 8.289, 9.659]], "C": [[3.396, 10.541, 2.293], [4.279, 4.972, 2.741], [3.454, 2.509, 2.254], [6.986, 1.723, 2.471], [5.06, 0.962, 4.464], [6.997, 9.905, 1.394], [4.307, 3.18, 9.012], [6.819, 9.867, 9.227], [3.873, 8.93, 8.442], [1.165, 1.08, 8.083], [10.463, 3.409, 9.71], [5.12, 0.82, 10.813], [9.218, 7.889, 2.426], [0.878, 9.216, 3.458], [9.445, 0.243, 2.772], [6.233, 3.447, 6.672], [4.608, 0.696, 7.546], [2.223, 1.624, 0.171], [2.339, 8.523, 10.841], [3.738, 4.685, 5.764], [10.71, 9.298, 6.464], [4.207, 7.425, 6.211], [1.03, 1.539, 2.728], [3.802, 5.744, 8.549], [0.927, 5.872, 9.767], [2.264, 6.193, 4.427], [2.545, 2.259, 5.524], [10.607, 6.649, 5.585], [2.649, 10.162, 5.77], [1.458, 4.37, 7.101], [10.887, 0.684, 5.247]], "N": [[3.415, 4.284, 0.287], [8.54, 1.633, 4.948], [4.658, 9.022, 10.959], [1.525, 7.472, 7.238], [0.941, 6.895, 1.683], [9.03, 0.57, 7.741], [6.905, 1.837, 8.764], [6.124, 7.257, 9.022], [7.344, 7.568, 10.963], [9.427, 3.207, 2.919], [0.265, 3.866, 4.469], [3.553, 7.698, 2.411], [6.501, 7.129, 2.703], [8.613, 0.866, 10.78]], "Si": [[2.769, 0.8, 6.821], [4.53, 4.224, 7.466], [7.509, 8.198, 1.626], [0.943, 3.057, 8.456], [10.676, 0.213, 7.138], [0.864, 9.663, 0.158], [1.903, 7.505, 3.094], [0.973, 0.7, 10.014], [5.963, 6.521, 10.668], [3.869, 1.052, 1.081], [5.49, 8.598, 5.509], [10.576, 7.906, 1.276], [4.532, 4.779, 10.019], [7.974, 0.444, 9.209], [5.938, 10.214, 10.949], [1.488, 10.65, 2.335], [1.909, 5.932, 8.13], [4.688, 7.26, 8.066], [7.909, 2.742, 3.7], [2.721, 3.075, 10.097], [9.103, 9.439, 5.458], [3.871, 2.412, 4.095], [1.602, 6.874, 0.061], [7.034, 6.869, 4.401], [0.796, 5.249, 5.439], [8.046, 0.551, 6.228], [4.942, 6.614, 2.066], [10.077, 1.88, 10.736], [10.302, 1.833, 2.113], [2.868, 8.598, 6.908], [9.926, 9.451, 3.229], [4.092, 10.295, 4.256], [5.762, 1.308, 6.21], [3.547, 8.985, 1.281], [5.133, 1.576, 9.202], [9.434, 6.383, 4.197], [5.362, 9.934, 7.848], [7.948, 0.405, 1.562], [0.895, 10.026, 5.138], [0.922, 2.15, 4.549], [6.536, 4.336, 4.945]]}}, "run_times": ["melt and quenches on learned NEPs in LAMMPS, and an anneal on PET-MAD-S 1.6, 6 runs (100 atoms): 2,702 to 6,908 s each on 4 vCPUs (AMD EPYC, Intel Xeon).", "r²SCAN+rVV10 relaxation in VASP, 6 runs (100 atoms): 336 to 896 s each on 16 vCPUs (AMD EPYC, Intel Xeon).", "r²SCAN response to a field in VASP, with no result: 79 s on 16 vCPUs (AMD EPYC).", "r²SCAN+rVV10 elastic constants in VASP, 6 runs (100 atoms): 573 to 1,145 s each on 16 vCPUs (AMD EPYC, Intel Xeon).", "HSE06 levels in VASP, 4 runs (100 atoms): 50 to 156 s each on 16 vCPUs (AMD EPYC, Intel Xeon).", "r²SCAN optical spectrum in VASP, 4 runs (100 atoms): 303 to 480 s each on 16 vCPUs (AMD EPYC, Intel Xeon).", "r²SCAN response to a field in VASP, 3 runs (100 atoms): 1,214 to 3,674 s each on 16 vCPUs (AMD EPYC, Intel Xeon).", "r²SCAN+rVV10 force constants in VASP, 3 runs (100 atoms): 640 to 1,849 s each on 16 vCPUs (AMD EPYC).", "r²SCAN response to a field in VASP (again, by damped steps, as the Born charges had missed their sum rule) (100 atoms): 5,082 s on 16 vCPUs (AMD EPYC)."]}